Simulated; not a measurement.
{"formula": "Ti4P3", "space_group": "I-43d", "property": "phonon-limited electrical resistivity", "method": {"name": "Harmonic phonons and their coupling to the electrons by linear response in r²SCAN, without spin–orbit coupling, and then the Boltzmann equation, whose result our own script scales to the converged plasma energy", "program": "dft", "known_error": "In our tests it gave 0.35 to 1.6 times the measured resistivities of 37 compounds, and typically 0.85 times."}, "notes": ["The mesh of phonons stands for a supercell 13 Å wide. The electrons' smearing of 0.4 eV, with which the phonons were calculated, can hide a weak charge-density wave. For the sums over the Fermi surface, the phonons and their coupling were interpolated onto a much denser mesh.", "The mean free path isn't scaled to the converged plasma energy, and its convergence with the mesh for the Fermi surface wasn't checked. With an eighth of the points on the mesh for the Fermi surface, the resistivity comes out within 1%, and the wire's differs by under 1%. The full mesh's density of states is within 3% of the converged one. The phonons' own mesh wasn't refined.", "Spin fluctuations are left out, and if they are strong here they would add to the resistivity.", "In our tests on 20 superconductors, λ in r²SCAN was typically 1.5 times the value inferred from experiment."], "caution": "Some of these results are doubtful; see the notes after them.", "structure": {"cell": {"a": 7.412}, "sites": [["Ti", "16c", 0.0686, 0.0686, 0.0686], ["P", "12a", 0.375, 0, 0.25]], "relaxed_in": "r²SCAN", "starting_structure": "a measured one from the Crystallography Open Database"}, "values": {"resistivity_300K_microohm_cm": 69, "resistivity_rise_300K_percent_per_K": 0.39, "resistivity_77K_microohm_cm": 7.0, "resistivity_of_8nm_wire_along_best_of_three_axes_300K_microohm_cm": 88, "current_weighted_mean_free_path_300K_nm": 2.6, "drude_lifetime_300K_fs": 7.5, "electronic_thermal_conductivity_by_wiedemann_franz_300K_W_per_m_K": 11, "plasma_energy_eV": 3.1, "root_mean_square_fermi_speed_1e6_m_per_s": 0.3, "states_of_both_spins_at_fermi_level_per_eV_per_atom": 0.57, "electron_phonon_coupling_lambda": 0.6, "transport_electron_phonon_coupling": 0.59, "phonon_energy_below_which_half_of_the_transport_coupling_lies_meV": 26, "phonon_energy_below_which_half_of_the_resistivity_at_77K_lies_meV": 21}, "ground_state": {"method": "r²SCAN", "program": "dft", "energy_above_hull_meV_per_atom": 39, "magnetic_order": "none"}, "notes_on_the_results": {"notes": ["The density of states is averaged over much less than 0.1 eV, and a mean over that range differs from it.", "In μΩ cm, the resistivity is 1207 times the transport coupling, λ_tr, over the square of the plasma energy in eV, times 0.91 for how fully 300 K excites the phonons, and times 1.01 for the rest: the current favours the states that scatter least, and the bands change within kT of the Fermi level. The rise with temperature and the value at 77 K are by Ziman's formula, which at 77 K lay 10 to 80% above the full Boltzmann equation in our tests.", "The mean free path is so short that a real crystal's resistivity would begin to saturate, below the value given. The wire is a square one along an edge of the cubic cell, whose walls scatter every electron diffusely. Wires in other directions may differ: in our two tests on cubic metals, they gave up to 7% more in NiAl, and about twice as much in ReO₃."]}, "run_times": {"this_property": ["r²SCAN single point, 2 runs (14 atoms): 11 s (4×4×4 k-mesh) and 16 s (8×8×8 k-mesh) on 4 vCPUs (Intel Xeon).", "r²SCAN relaxation (14 atoms, 6×6×6 k-mesh, 2 steps): 25 s on 4 vCPUs (Intel Xeon).", "r²SCAN DFPT electron–phonon coupling with its ground state, Boltzmann resistivity and Eliashberg equations (14 atoms, 6×6×6 k-mesh, 2×2×2 q-mesh, 14×14×14 fine k- and q-mesh): 13 min on 60 vCPUs (Intel Xeon).", "Together these used 13 vCPU-hours."]}}